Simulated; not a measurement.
{"formula": "MgMnO2", "space_group": "Fd-3m", "property": "altermagnetism and spin splitting", "method": {"name": "r²SCAN+U (U = 1.7 eV on Mn)", "program": "dft", "known_error": "Its classing of a given order agreed with a second analysis for all 137 antiferromagnets in our tests, so it is as sure as the calculated order and structure."}, "notes": ["The remaining notes are on the crystal's structure and ground state.", "In our tests on oxides of divalent Mn or Ni, the gap in r²SCAN with a U was mostly too narrow, by up to 1.8 eV.", "r²SCAN+U can choose the wrong magnetic order, or give one to a crystal that really has none."], "caution": "The crystal's structure or ground state is in some doubt; see the notes after the results.", "structure": {"origin_choice": 2, "cell": {"a": 8.661}, "sites": [["Mg", "16c", 0, 0, 0], ["Mn", "16d", 0.5, 0.5, 0.5], ["O", "32e", 0.2448, 0.2448, 0.2448]], "relaxed_in": "r²SCAN+U (U = 1.7 eV on Mn)", "starting_structure": "a calculated one from the Materials Project"}, "values": {"is_altermagnet": false, "largest_spin_moment_within_a_sphere_μB": 4.24, "best_other_order_less_best_altermagnet_meV_per_magnetic_atom": -2.5}, "ground_state": {"method": "r²SCAN+U", "program": "dft", "energy_above_hull_meV_per_atom": 19, "magnetic_order": "antiferromagnetic"}, "notes_on_the_results": {"notes": ["In the calculated order, spins are opposed in 2/3 of the Mn–Mn pairs at 3.06 Å. The real crystal's pattern can be another.", "It isn't an altermagnet, since a translation takes one spin's atoms to the other's, which makes the two spins' bands the same at every k-point. Of the orders that were searched, the best altermagnet lies 2.5 meV per Mn higher. That compares the best order of each sort on the structure and k-points of the search's rougher runs, and so leaves out what each gains by relaxing.", "The remaining notes are on the crystal's structure and ground state.", "In its magnetic order, a distortion shifts atoms by up to 0.02 Å, which is averaged out in the structure that is given."]}}